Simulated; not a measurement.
{"series": "Core levels after a step on AlN(10-10), with one NH₂ on each top Al and one H on each top N: HfL₄ binds at N–H and loses L as HL", "what_changes": "the ligand L", "about": "These values are gathered from the members' own records, and the series may have further members that aren't given here. A pair of members is compared in the methods that have both. The methods disagree on it if two put it in opposite orders, each by more than any stated margin, and it's otherwise too close to tell if one is within that margin. Signs are counted likewise. A percentage is null where the mean size is within the margin. Agreement between methods doesn't show that they're right.", "quantities": [{"quantity": "Hf 4f7/2 binding energy from the clean face's vacuum level, in eV", "methods_and_checks": ["Plane-wave PAW DFT in VASP 6.6.1, as the difference of total energies with and without a core hole, corrected on a surface for the hole's periodic images. Each functional takes the same structure, which r²SCAN+rVV10 in our DFT code relaxed, mostly from a learned potential's proposal. Each element's binding energies are tied to one measured line, so the functionals' agreement on their size shows little, and it's their changes between members that test them. The runs have a frozen core, and on our test molecules r²SCAN's 2p shifts of Al, Si, P and S were on average 6 to 7% larger than all-electron PySCF's, by up to 0.6 eV, and some metals' were off by as large a share or more. A small shift whose initial- and final-state parts nearly cancel can be off by a larger one. A member with unlike atoms of an element gives the sort that its note names. Unless the quantity names an element, that atom can be of another element from one member to the next, as the one that binds comes first. Outside metals each face has its own zero, its vacuum level, so a change of binding energy between faces includes that of their potentials, and spectra wouldn't show it as it stands. Members can differ in their site and coverage, and their own records have the known errors."], "members": [{"member": "Cl", "note": "4f7/2 of Hf in Cl3Hf, bonded to 3 Cl, and to 2 N of the surface; its own record has a doubt; its sort is unchecked against measurements", "r²SCAN": 20.57, "HSE06": 20.54, "PBEsol": 20.16}, {"member": "NEtMe", "note": "4f7/2 of Hf in C9H24HfN3, bonded to 3 N, and to 2 N of the surface; its sort is unchecked against measurements", "r²SCAN": 19.07, "HSE06": 19.03, "PBEsol": 18.72}, {"member": "NMe₂", "note": "4f7/2 of Hf in C6H18HfN3, bonded to 3 N, and to 2 N of the surface; its sort is unchecked against measurements", "r²SCAN": 19.05, "HSE06": 19.01, "PBEsol": 18.7}], "agreement": {"margin": 0.1, "all methods": {"on_each_member's_sign": {"agree": 3, "disagree": 0}, "on_each_pair's_order": {"agree": 2, "disagree": 0, "too_close_to_tell": 1}}, "HSE06 against r²SCAN": {"on_each_member's_sign": {"agree": 3, "disagree": 0}, "on_each_pair's_order": {"agree": 2, "disagree": 0, "too_close_to_tell": 1}, "mean_difference": -0.0367, "mean_absolute_difference_as_percent_of_the_mean_size": 0.2, "mean_absolute_difference_in_changes_between_members_as_percent_of_their_mean_size": 0.7}, "PBEsol against r²SCAN": {"on_each_member's_sign": {"agree": 3, "disagree": 0}, "on_each_pair's_order": {"agree": 2, "disagree": 0, "too_close_to_tell": 1}, "mean_difference": -0.37, "mean_absolute_difference_as_percent_of_the_mean_size": 1.9, "mean_absolute_difference_in_changes_between_members_as_percent_of_their_mean_size": 3.9}}}, {"quantity": "shift from the substrate's own line, of a surface atom that the species has changed, in eV", "methods_and_checks": ["Plane-wave PAW DFT in VASP 6.6.1, as the difference of total energies with and without a core hole, corrected on a surface for the hole's periodic images. Each functional takes the same structure, which r²SCAN+rVV10 in our DFT code relaxed, mostly from a learned potential's proposal. Each element's binding energies are tied to one measured line, so the functionals' agreement on their size shows little, and it's their changes between members that test them. The runs have a frozen core, and on our test molecules r²SCAN's 2p shifts of Al, Si, P and S were on average 6 to 7% larger than all-electron PySCF's, by up to 0.6 eV, and some metals' were off by as large a share or more. A small shift whose initial- and final-state parts nearly cancel can be off by a larger one. A member with unlike atoms of an element gives the sort that its note names. Unless the quantity names an element, that atom can be of another element from one member to the next, as the one that binds comes first. Outside metals each face has its own zero, its vacuum level, so a change of binding energy between faces includes that of their potentials, and spectra wouldn't show it as it stands. Members can differ in their site and coverage, and their own records have the known errors."], "members": [{"member": "Cl", "note": "1s of surface N bonded to H and Al, and to Hf of the species; its own record has a doubt; its sort is unchecked against measurements", "r²SCAN": -0.16, "HSE06": -0.2, "PBEsol": -0.15}, {"member": "NEtMe", "note": "1s of surface N bonded to H and Al, and to Hf of the species; its sort is unchecked against measurements", "r²SCAN": -0.81, "HSE06": -0.85, "PBEsol": -0.77}, {"member": "NMe₂", "note": "1s of surface N bonded to H and Al, and to Hf of the species; its sort is unchecked against measurements", "r²SCAN": -0.76, "HSE06": -0.79, "PBEsol": -0.73}], "agreement": {"margin": 0.1, "all methods": {"on_each_member's_sign": {"agree": 3, "disagree": 0}, "on_each_pair's_order": {"agree": 2, "disagree": 0, "too_close_to_tell": 1}}, "HSE06 against r²SCAN": {"on_each_member's_sign": {"agree": 3, "disagree": 0}, "on_each_pair's_order": {"agree": 2, "disagree": 0, "too_close_to_tell": 1}, "mean_difference": -0.0367, "mean_absolute_difference_as_percent_of_the_mean_size": 6.4, "mean_absolute_difference_in_changes_between_members_as_percent_of_their_mean_size": 1.5}, "PBEsol against r²SCAN": {"on_each_member's_sign": {"agree": 3, "disagree": 0}, "on_each_pair's_order": {"agree": 2, "disagree": 0, "too_close_to_tell": 1}, "mean_difference": 0.0267, "mean_absolute_difference_as_percent_of_the_mean_size": 4.6, "mean_absolute_difference_in_changes_between_members_as_percent_of_their_mean_size": 4.6}}}, {"quantity": "N 1s binding energy from the clean face's vacuum level, in eV", "methods_and_checks": ["Plane-wave PAW DFT in VASP 6.6.1, as the difference of total energies with and without a core hole, corrected on a surface for the hole's periodic images. Each functional takes the same structure, which r²SCAN+rVV10 in our DFT code relaxed, mostly from a learned potential's proposal. Each element's binding energies are tied to one measured line, so the functionals' agreement on their size shows little, and it's their changes between members that test them. The runs have a frozen core, and on our test molecules r²SCAN's 2p shifts of Al, Si, P and S were on average 6 to 7% larger than all-electron PySCF's, by up to 0.6 eV, and some metals' were off by as large a share or more. A small shift whose initial- and final-state parts nearly cancel can be off by a larger one. A member with unlike atoms of an element gives the sort that its note names. Unless the quantity names an element, that atom can be of another element from one member to the next, as the one that binds comes first. Outside metals each face has its own zero, its vacuum level, so a change of binding energy between faces includes that of their potentials, and spectra wouldn't show it as it stands. Members can differ in their site and coverage, and their own records have the known errors."], "members": [{"member": "NEtMe", "note": "1s of N in C9H24HfN3, bonded to 2 C and Hf; its sort is unchecked against measurements", "r²SCAN": 401.23, "HSE06": 401.24, "PBEsol": 401.35}, {"member": "NMe₂", "note": "1s of N in C6H18HfN3, bonded to 2 C and Hf; its sort is unchecked against measurements", "r²SCAN": 401.4, "HSE06": 401.42, "PBEsol": 401.52}], "agreement": {"margin": 0.1, "all methods": {"on_each_member's_sign": {"agree": 2, "disagree": 0}, "on_each_pair's_order": {"agree": 1, "disagree": 0}}, "HSE06 against r²SCAN": {"on_each_member's_sign": {"agree": 2, "disagree": 0}, "on_each_pair's_order": {"agree": 1, "disagree": 0}, "mean_difference": 0.015, "mean_absolute_difference_as_percent_of_the_mean_size": 0.0, "mean_absolute_difference_in_changes_between_members_as_percent_of_their_mean_size": 5.9}, "PBEsol against r²SCAN": {"on_each_member's_sign": {"agree": 2, "disagree": 0}, "on_each_pair's_order": {"agree": 1, "disagree": 0}, "mean_difference": 0.12, "mean_absolute_difference_as_percent_of_the_mean_size": 0.0, "mean_absolute_difference_in_changes_between_members_as_percent_of_their_mean_size": 0.0}}}, {"quantity": "C 1s binding energy from the clean face's vacuum level, in eV", "methods_and_checks": ["Plane-wave PAW DFT in VASP 6.6.1, as the difference of total energies with and without a core hole, corrected on a surface for the hole's periodic images. Each functional takes the same structure, which r²SCAN+rVV10 in our DFT code relaxed, mostly from a learned potential's proposal. Each element's binding energies are tied to one measured line, so the functionals' agreement on their size shows little, and it's their changes between members that test them. The runs have a frozen core, and on our test molecules r²SCAN's 2p shifts of Al, Si, P and S were on average 6 to 7% larger than all-electron PySCF's, by up to 0.6 eV, and some metals' were off by as large a share or more. A small shift whose initial- and final-state parts nearly cancel can be off by a larger one. A member with unlike atoms of an element gives the sort that its note names. Unless the quantity names an element, that atom can be of another element from one member to the next, as the one that binds comes first. Outside metals each face has its own zero, its vacuum level, so a change of binding energy between faces includes that of their potentials, and spectra wouldn't show it as it stands. Members can differ in their site and coverage, and their own records have the known errors."], "members": [{"member": "NEtMe", "note": "1s of C in C9H24HfN3, bonded to 2 H, N and C; its sort is unchecked against measurements", "r²SCAN": 289.24, "HSE06": 289.27, "PBEsol": 289.21}, {"member": "NMe₂", "note": "1s of C in C6H18HfN3, bonded to 3 H and N; its sort is unchecked against measurements", "r²SCAN": 289.44, "HSE06": 289.45, "PBEsol": 289.38}], "agreement": {"margin": 0.1, "all methods": {"on_each_member's_sign": {"agree": 2, "disagree": 0}, "on_each_pair's_order": {"agree": 1, "disagree": 0}}, "HSE06 against r²SCAN": {"on_each_member's_sign": {"agree": 2, "disagree": 0}, "on_each_pair's_order": {"agree": 1, "disagree": 0}, "mean_difference": 0.02, "mean_absolute_difference_as_percent_of_the_mean_size": 0.0, "mean_absolute_difference_in_changes_between_members_as_percent_of_their_mean_size": 10.0}, "PBEsol against r²SCAN": {"on_each_member's_sign": {"agree": 2, "disagree": 0}, "on_each_pair's_order": {"agree": 1, "disagree": 0}, "mean_difference": -0.045, "mean_absolute_difference_as_percent_of_the_mean_size": 0.0, "mean_absolute_difference_in_changes_between_members_as_percent_of_their_mean_size": 15.0}}}]}